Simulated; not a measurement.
{"formula": "Ca2LaBiO6", "space_group": "R-3", "property": "band gap under pressure", "method": {"name": "r²SCAN, from cells of slightly less and more volume with the shape and atoms relaxed, at 0 K", "program": "dft", "known_error": "In our tests of r²SCAN on nine mostly stiff crystals without moments, the gap's dE/d ln V was on average 1.0 eV from the measured one and its dE/dP 7 meV per GPa, though a soft crystal's error per GPa can be many times that."}, "notes": ["The slopes leave out spin–orbit coupling, which can change them.", "The remaining notes are on the crystal's structure and ground state.", "The gap in r²SCAN is typically 20 to 30% too narrow, by our tests."], "caution": "Some of these results are doubtful; see the notes after them.", "structure": {"cell": {"a": 6.012, "c": 14.76}, "sites": [["Ca", "6c", 0, 0, 0.2837], ["La", "3a", 0, 0, 0], ["Bi", "3b", 0, 0, 0.5], ["O", "18f", 0.0223, 0.2892, 0.5874]], "relaxed_in": "r²SCAN", "starting_structure": "a calculated one from the Alexandria database"}, "values": {"gap_slope_with_pressure_meV_per_GPa": null, "gap_slope_with_log_volume_eV": null, "least_direct_gap_slope_with_log_volume_eV": null, "hydrostatic_bulk_modulus_GPa": 112}, "ground_state": {"method": "r²SCAN", "program": "dft", "energy_above_hull_meV_per_atom": 71, "band_gap_eV": 2.88, "band_gap_with_spin_orbit_eV": 2.9, "magnetic_order": "none"}, "notes_on_the_results": {"notes": ["With 2% less and more volume (steps of 0.02 in ln V), and the shape and atoms relaxed, the pressure changes by +2.33 and −2.14 GPa, which is a bulk modulus of 112 GPa. Each 1% of volume changes a by 0.26% and c by 0.48%.", "The r²SCAN gap changes by +124 meV when squeezed and by −152 meV when stretched. Those make no single slope. The squeezed side alone gives a dE/d ln V of −6.19 eV and the stretched side −7.60, and neither counts as a result.", "The least direct gap changes by +145 meV when squeezed and by −174 meV when stretched. Those make no single slope. The squeezed side alone gives a dE/d ln V of −7.23 eV and the stretched side −8.68, and neither counts as a result.", "The remaining notes are on the crystal's structure and ground state.", "The crystal lies 71 meV per atom above another structure of this formula, one from our own calculations in space group P2_1."]}, "run_times": {"this_property": ["r²SCAN relaxation in a fixed cell, 5 runs (10 atoms, 6×6×6 k-mesh): from 6 s (1 step) to 10 s (4 steps) on 16 vCPUs (AMD EPYC), summing to 41 s.", "r²SCAN single point with band energies, 3 runs (10 atoms, 4×4×4 k-mesh, bands at 43 k-points): 10 to 11 s each on 4 vCPUs (AMD EPYC), summing to 31 s.", "Together these used 13 vCPU-minutes."]}}